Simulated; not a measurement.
{"formula": "TaW8Mo3", "space_group": "C2/m", "property": "surface energy and work function", "of": {"face": "(2 0 -1)", "termination": "half a plane of Ta, with Mo at 0.39 Å beneath it as cut"}, "method": {"name": "r²SCAN on a slab", "program": "dft", "known_error": "In our r²SCAN tests, work functions were 0.2 eV too low on average and up to 0.7 (37 faces of 16 crystals), and five elements' mean surface energies within 21% of measurement; compounds' are untested."}, "notes": ["The surface stress is rough: in our test on one face of a metal, it went from 0.8 to 1.9 N/m with the mesh and the thickness.", "The cut leaves half of one plane on each side, and a face that ends in a whole plane can have very different values.", "The cut breaks 29.3 W–Mo (2.74 to 3.18 Å), 17.1 W–W (2.74 to 3.22 Å), 12.2 Ta–W (2.76 to 3.16 Å) and 4.9 Ta–Mo (3.18 Å) bonds per nm², for the two new faces together.", "The slab is bare and stoichiometric. A learned potential (PET-OMat) chose its cut and starting positions, from which r²SCAN relaxed it. A reconstruction may have been missed, and no other thickness was tried.", "The values leave out spin–orbit coupling."], "structure": {"cell": {"a": 9.526, "b": 4.487, "c": 9.526, "beta": 109.47}, "sites": [["Ta", "2a", 0, 0, 0], ["W", "4i", 0.0829, 0, 0.7476], ["W", "4i", 0.1667, 0, 0.5009], ["W", "4i", 0.2513, 0, 0.2525], ["W", "4i", 0.3313, 0, 0.0002], ["Mo", "2d", 0, 0.5, 0.5], ["Mo", "4i", 0.4163, 0, 0.7489]], "relaxed_in": "r²SCAN", "starting_structure": "a calculated one from the Alexandria database", "slab": {"atoms": 72, "thickness_A": 14.1, "surface_cell": {"a": 4.49, "b": 18.24, "gamma": 90.0}}}, "values": {"surface_energy_J_per_m2": 3.95, "work_function_eV": 3.87, "tensile_surface_stress_averaged_over_directions_N_per_m": 2.8, "outer_atoms_move_out_from_slab_middle_A": {"Ta": -0.09}}, "ground_state": {"method": "r²SCAN", "program": "dft", "energy_above_hull_meV_per_atom": 21, "magnetic_order": "none"}, "notes_on_the_results": {"notes": ["Another cut of this face gives 3.93 J/m², as the mean of its two sides.", "Another cut of this face gives 3.95 J/m², as the mean of its two sides."]}, "run_times": {"this_property": ["The learned potential PET-OMat, first guess at the structure, which DFT may not use (12 atoms): 13 s on 4 vCPUs (Intel Xeon).", "The learned potential PET-OMat, screening and relaxations of candidate slabs, 3 runs (at most 112 atoms): from 59 s (1 face) to 3.1 min (17 faces) on 16 vCPUs (AMD EPYC), summing to 5.5 min.", "r²SCAN relaxation in a fixed cell, 2 runs (24 atoms, 81 k-points, cell with vacuum, 6 steps): 43 to 80 s each on 16 vCPUs.", "r²SCAN relaxation in a fixed cell (36 atoms, 36 k-points, cell with vacuum, 7 steps): 7 s on one H100 GPU.", "r²SCAN single point, 5 runs: from 38 s (12 atoms, 1,352 k-points) to 93 s (36 atoms, 78 k-points, cell with vacuum) on 16 vCPUs, summing to 6.0 min.", "r²SCAN relaxation in a fixed cell, 4 runs (cell with vacuum): from 81 s (36 atoms, 36 k-points, 8 steps) to 12 min (72 atoms, 20 k-points, 12 steps) on 16 vCPUs, summing to 28 min.", "r²SCAN single point, 8 runs: from 46 s (24 atoms, 546 k-points) to 8.7 min (72 atoms, 42 k-points, cell with vacuum) on 16 vCPUs, summing to 23 min.", "Together these used 17 vCPU-hours and 7 s of an H100.", "These runs were for 7 cuts of its faces together."]}}